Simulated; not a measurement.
{"material": "amorphous SiO₂/largely crystalline HfO₂ with an oxide layer of Sc, at 3.6×10¹⁴ cations/cm²", "family": "thinner and thicker dipole layers between amorphous silica and largely crystalline hafnia", "design": {"dopant": "Sc", "codopant": null, "share": 50, "cations": 4}, "added_cations_1e14_per_cm2": {"Sc": 3.63}, "method": "Learned potentials made this structure. NEP89 quenched the two films, and PET-MAD relaxed them, and then, with every mass set to 25 u, melted the middle of the stack at 5000 K, held it at 3200 K for 4.5 ps, cooled it to 1400 K in 9 ps and then to 100 K, and relaxed it. r²SCAN at 500 eV (PAW, Γ point, dipole correction) then relaxed it for up to 12 steps, towards 0.12 eV/Å. Atoms tagged 0 stayed where the potentials put them, and those tagged 2 moved as one body. The undoped stacks' and crystalline oxides' values were calculated beforehand in the DFT code, with the same PAW files. A threshold shift is the vacuum step of a blank, which is the same stack with a layer of HfO₂, less this stack's. The blank's layer has as many cations as this one. What HSE06 adds to the blank is taken from a blank with eight. No cell was tested for whether bonds still join the silica to the hafnia.", "check_against_measurements": "At this dose the method failed its check. With La, Al and Y, mean shifts from the blank were 0.165 V off, where predicting no shift gives 0.166, though the three came out in the measured order. From the stack with no layer, which wasn't the check's zero, they were 0.05 V off. The measured values were interpolated or scaled from other doses, and the other elements and quantities are unchecked at this one. Measured with Sc alone, in other stacks: −0.05 V for a whole film of its oxide, with fixed charge taken out (Adachi et al., ECS Transactions 11(4), 157, 2007).", "limits": "There is no silicon channel, gate metal or fixed charge, and the layer was put at the interface by hand. The potentials have no explicit long-range electrostatics. PET-MAD's energies favour large dipoles more than r²SCAN's do, so it probably exaggerates differences between layers. The slab's free faces can set its gap. The melt's height is fixed by an assumed volume for each oxide, which the added thickness mostly repeats.", "note": "This is one small glass. Its step scatters from glass to glass by 0.6 to 1.2 V, depending on the layer, so only the mean of many is a prediction. A state's shares are as the DFT code divides it among the atoms, and another division would give other shares.", "zero_of_the_shifts": "The blank only adds HfO₂ to HfO₂, which should shift nothing, yet its vacuum step lies 0.21 ± 0.05 V from that of the stack with no layer, for an unknown cause. So the zero of these shifts is unsure by about that much, and those from the blank were mostly more negative than the measured ones. This layer's mean shift is negative from the blank and positive from the stack with no layer, so the calculation doesn't show which way it moves a threshold.", "threshold_shift_of_all_cells_V": {"mean": -0.007, "standard_error": 0.067, "cells": 128, "mean_from_the_stack_with_no_layer": 0.206}, "r2SCAN": {"vacuum_step_hafnia_less_silica_eV": -0.962, "slab_gap_eV": 4.295, "highest_filled_state_shares": {"Si": 0.0, "O": 0.96, "Hf": 0.04, "Sc": 0.0}, "lowest_empty_state_shares": {"Si": 0.02, "O": 0.27, "Hf": 0.15, "Sc": 0.56}, "threshold_shift_V": -0.858, "largest_force_left_eV_per_angstrom": 0.071, "dopants": {"Sc": {"effective_coordination_number": 4.55, "oxygen_bond_angstrom": 2.059, "share_of_its_oxygens_on_Si": 0.56, "share_of_its_oxygens_on_Hf": 0.56}}, "Si_O_Si_bridges": 41, "oxygens_on_one_Si": 14, "O_O_bonds": 0}, "structure_from_the_learned_potentials": {"cell_angstrom": [10.5, 10.5, 28.0], "elements": "Si Si Si O O O O O Si O O O O O O O O O Si O Si O O O Si O O O O O Si O Si O O Si Si O Si Si Si O O O Si O O O Si O O Si O Si Si O O O O O O O O Si O O O Si Si O Si Si Hf O O Hf Hf O Hf O O O O O O Hf O Hf O Hf Hf O O Hf Hf O O O O Hf O O Hf O O O O Hf Hf Hf O Hf O O O O O Hf O O O O O Hf O Hf Hf O Hf O O O Hf O Hf O O O O O Hf O O O Sc O O O Sc Sc O O Sc O", "tags": "1010001100100101101101001010101101011000111101100110110100011001010110001221222122211212222212121222111211211122111121211121212211112222212111211111111111", "positions_angstrom": [[5.98, 9.313, 10.88], [5.356, 6.507, 6.038], [5.571, 1.491, 9.351], [4.18, 5.397, 5.878], [1.628, 4.806, 5.806], [1.114, 8.47, 7.973], [4.637, 2.029, 10.585], [5.148, 3.889, 12.741], [8.049, 5.33, 6.25], [6.78, 2.412, 8.703], [10.006, 2.141, 10.369], [6.089, 2.103, 6.186], [2.906, 4.525, 8.102], [6.697, 1.995, 13.91], [0.042, 10.028, 6.174], [0.684, 4.873, 17.038], [7.976, 3.416, 11.583], [6.75, 5.894, 5.445], [2.987, 5.588, 9.377], [6.363, 6.946, 13.098], [1.043, 8.726, 6.38], [5.49, 8.075, 9.942], [2.514, 9.02, 5.821], [9.442, 9.755, 8.506], [0.589, 1.122, 9.68], [4.476, 9.098, 7.725], [4.892, 9.573, 12.056], [7.927, 3.803, 6.759], [2.803, 0.51, 11.966], [8.487, 1.21, 6.956], [9.383, 3.6, 10.837], [2.066, 1.741, 9.877], [0.017, 8.71, 9.13], [0.958, 6.641, 13.174], [3.513, 2.834, 6.165], [3.102, 1.81, 11.084], [9.842, 4.159, 16.337], [0.571, 7.324, 5.72], [4.574, 1.642, 6.538], [4.758, 7.742, 8.559], [3.906, 4.386, 11.894], [10.339, 4.082, 12.108], [6.185, 0.099, 9.908], [2.95, 9.706, 14.097], [0.358, 5.767, 6.159], [2.776, 3.188, 11.931], [0.638, 9.977, 10.121], [5.62, 6.753, 7.621], [9.351, 6.058, 8.685], [1.844, 6.045, 10.532], [9.214, 4.784, 9.703], [4.083, 9.208, 6.144], [4.13, 4.933, 10.377], [2.112, 6.732, 12.031], [9.804, 0.37, 7.378], [9.741, 7.378, 9.581], [4.896, 7.964, 5.419], [0.142, 5.61, 7.78], [4.504, 1.344, 8.143], [9.919, 4.578, 14.736], [4.477, 3.018, 15.168], [0.369, 1.413, 8.082], [4.37, 0.25, 5.72], [5.699, 3.245, 14.165], [9.456, 5.36, 5.424], [3.116, 5.574, 12.738], [3.315, 7.041, 8.725], [3.351, 9.595, 12.558], [7.437, 8.113, 13.046], [8.207, 6.273, 7.571], [3.06, 4.377, 6.478], [7.349, 2.369, 7.167], [3.079, 2.325, 16.408], [9.933, 5.162, 22.524], [6.436, 7.969, 22.58], [0.834, 7.733, 17.754], [1.187, 9.12, 22.149], [9.935, 10.412, 22.526], [8.184, 3.869, 22.153], [1.737, 0.54, 16.301], [1.185, 7.65, 20.758], [1.183, 5.126, 20.566], [2.934, 5.162, 22.52], [4.953, 8.872, 17.598], [8.582, 4.721, 17.139], [2.935, 1.286, 21.05], [1.704, 7.892, 15.851], [8.187, 9.119, 22.153], [6.432, 2.719, 22.581], [6.434, 1.283, 21.055], [1.184, 3.87, 22.148], [8.182, 2.398, 20.767], [4.858, 8.209, 15.226], [2.936, 6.536, 21.05], [4.738, 0.083, 18.5], [4.693, 10.375, 20.568], [6.4, 6.211, 18.824], [2.936, 7.972, 22.576], [4.69, 5.126, 20.568], [4.685, 3.87, 22.151], [2.346, 9.152, 18.03], [1.749, 2.817, 14.786], [10.42, 7.984, 14.633], [8.185, 7.649, 20.764], [9.986, 6.657, 18.914], [10.085, 9.96, 14.743], [8.184, 5.123, 20.57], [1.662, 4.273, 18.618], [8.195, 6.542, 17.855], [1.192, 0.42, 18.359], [4.687, 7.65, 20.762], [9.933, 1.284, 21.053], [3.06, 1.075, 19.0], [3.548, 3.796, 17.966], [7.137, 9.263, 14.228], [6.51, 0.892, 18.883], [8.184, 10.374, 20.57], [6.53, 8.822, 16.252], [6.434, 5.16, 22.527], [10.269, 9.423, 18.018], [7.64, 0.148, 16.443], [9.796, 2.512, 16.296], [1.183, 10.375, 20.566], [0.33, 1.386, 15.042], [9.938, 7.972, 22.576], [4.557, 5.584, 18.215], [4.688, 9.12, 22.151], [1.183, 2.399, 20.759], [8.358, 10.431, 18.376], [9.377, 1.804, 13.714], [2.696, 6.244, 18.778], [9.868, 1.187, 18.97], [6.436, 6.534, 21.054], [4.685, 2.4, 20.761], [9.934, 6.535, 21.052], [6.435, 10.41, 22.529], [2.936, 10.412, 22.519], [7.366, 8.943, 11.621], [2.933, 2.722, 22.574], [1.432, 2.493, 17.834], [3.289, 9.187, 16.024], [9.769, 7.346, 16.385], [9.935, 2.722, 22.578], [4.54, 5.754, 16.36], [5.745, 6.229, 14.846], [7.654, 8.591, 18.059], [6.768, 4.402, 14.593], [7.143, 6.964, 16.083], [7.951, 0.545, 14.486], [1.058, 4.448, 13.535], [4.243, 0.664, 16.59], [8.944, 7.646, 13.363], [8.401, 3.566, 13.462], [2.672, 8.234, 11.9]]}, "structure_after_r2SCAN": {"cell_angstrom": [10.5, 10.5, 28.0], "elements": "Si Si Si O O O O O Si O O O O O O O O O Si O Si O O O Si O O O O O Si O Si O O Si Si O Si Si Si O O O Si O O O Si O O Si O Si Si O O O O O O O O Si O O O Si Si O Si Si Hf O O Hf Hf O Hf O O O O O O Hf O Hf O Hf Hf O O Hf Hf O O O O Hf O O Hf O O O O Hf Hf Hf O Hf O O O O O Hf O O O O O Hf O Hf Hf O Hf O O O Hf O Hf O O O O O Hf O O O Sc O O O Sc Sc O O Sc O", "tags": "1010001100100101101101001010101101011000111101100110110100011001010110001221222122211212222212121222111211211122111121211121212211112222212111211111111111", "positions_angstrom": [[6.088, 9.283, 10.818], [5.356, 6.507, 6.038], [5.597, 1.464, 9.33], [4.18, 5.397, 5.878], [1.628, 4.806, 5.806], [1.114, 8.47, 7.973], [4.677, 2.017, 10.558], [5.342, 3.774, 12.625], [8.049, 5.33, 6.25], [6.78, 2.412, 8.703], [9.962, 2.087, 10.323], [6.089, 2.103, 6.186], [2.906, 4.525, 8.102], [6.955, 1.874, 13.781], [0.042, 10.028, 6.174], [0.933, 4.696, 16.879], [8.058, 3.422, 11.58], [6.75, 5.894, 5.445], [3.076, 5.558, 9.36], [6.615, 6.805, 12.881], [1.043, 8.726, 6.38], [5.506, 8.053, 9.931], [2.514, 9.02, 5.821], [9.442, 9.755, 8.506], [0.593, 1.111, 9.676], [4.476, 9.098, 7.725], [5.037, 9.577, 12.018], [7.927, 3.803, 6.759], [2.896, 0.489, 11.911], [8.487, 1.21, 6.956], [9.432, 3.581, 10.783], [2.048, 1.781, 9.91], [0.017, 8.71, 9.13], [1.21, 6.492, 13.122], [3.513, 2.834, 6.165], [3.145, 1.82, 11.061], [10.098, 3.979, 16.187], [0.571, 7.324, 5.72], [4.574, 1.642, 6.538], [4.758, 7.742, 8.559], [4.13, 4.364, 11.801], [10.484, 4.013, 11.984], [6.238, 0.074, 9.844], [3.077, 9.629, 13.991], [0.358, 5.767, 6.159], [2.903, 3.237, 11.896], [0.658, 9.969, 10.109], [5.62, 6.753, 7.621], [9.351, 6.058, 8.685], [1.977, 5.944, 10.549], [9.214, 4.768, 9.668], [4.083, 9.208, 6.144], [4.293, 4.894, 10.269], [2.346, 6.68, 11.99], [9.804, 0.37, 7.378], [9.758, 7.371, 9.579], [4.896, 7.964, 5.419], [0.142, 5.61, 7.78], [4.504, 1.344, 8.143], [10.172, 4.427, 14.597], [4.72, 2.842, 15.019], [0.369, 1.413, 8.082], [4.37, 0.25, 5.72], [5.934, 3.104, 14.025], [9.456, 5.36, 5.424], [3.472, 5.621, 12.65], [3.315, 7.041, 8.725], [3.484, 9.569, 12.463], [7.68, 7.979, 12.832], [8.207, 6.273, 7.571], [3.06, 4.377, 6.478], [7.349, 2.369, 7.167], [3.319, 2.127, 16.232], [10.186, 4.945, 22.307], [6.689, 7.752, 22.362], [1.058, 7.543, 17.554], [1.439, 8.903, 21.931], [10.188, 10.195, 22.308], [8.437, 3.653, 21.936], [1.962, 0.362, 16.131], [1.438, 7.433, 20.541], [1.436, 4.909, 20.349], [3.186, 4.946, 22.303], [5.192, 8.67, 17.394], [8.815, 4.532, 16.952], [3.188, 1.07, 20.833], [1.902, 7.735, 15.658], [8.44, 8.902, 21.936], [6.685, 2.503, 22.363], [6.687, 1.066, 20.838], [1.437, 3.653, 21.931], [8.435, 2.182, 20.549], [5.081, 8.092, 14.984], [3.188, 6.32, 20.833], [4.985, -0.122, 18.295], [4.946, 10.159, 20.35], [6.636, 6.02, 18.605], [3.189, 7.756, 22.358], [4.943, 4.91, 20.351], [4.938, 3.653, 21.933], [2.592, 8.941, 17.844], [1.988, 2.66, 14.608], [10.617, 7.839, 14.465], [8.438, 7.432, 20.547], [10.214, 6.469, 18.701], [10.283, 9.811, 14.57], [8.437, 4.906, 20.353], [1.928, 4.069, 18.435], [8.42, 6.363, 17.638], [1.432, 0.225, 18.164], [4.94, 7.434, 20.545], [10.185, 1.067, 20.836], [3.311, 0.882, 18.779], [3.809, 3.605, 17.738], [7.398, 9.095, 14.042], [6.752, 0.685, 18.676], [8.437, 10.157, 20.353], [6.767, 8.651, 16.04], [6.687, 4.943, 22.31], [10.507, 9.232, 17.816], [7.874, -0.021, 16.237], [10.05, 2.338, 16.107], [1.436, 10.159, 20.349], [0.584, 1.219, 14.843], [10.191, 7.755, 22.359], [4.798, 5.402, 17.978], [4.941, 8.903, 21.934], [1.435, 2.182, 20.542], [8.598, 10.249, 18.159], [9.628, 1.67, 13.538], [2.954, 6.042, 18.586], [10.112, 0.996, 18.757], [6.689, 6.317, 20.837], [4.938, 2.184, 20.543], [10.187, 6.318, 20.834], [6.688, 10.193, 22.312], [3.189, 10.196, 22.301], [7.514, 8.885, 11.455], [3.186, 2.506, 22.357], [1.671, 2.307, 17.651], [3.511, 9.004, 15.862], [9.959, 7.166, 16.184], [10.188, 2.505, 22.36], [4.685, 5.65, 16.134], [5.898, 6.109, 14.61], [7.897, 8.413, 17.834], [6.965, 4.285, 14.466], [7.333, 6.783, 15.864], [8.22, 0.387, 14.292], [1.281, 4.296, 13.373], [4.472, 0.455, 16.39], [9.206, 7.534, 13.088], [8.624, 3.456, 13.422], [2.81, 8.21, 11.789]]}, "run_times": ["melt and quench of 2 cells with the learned potential PET-MAD, 64 runs (154 atoms): 1,883 to 4,346 s each on 4 vCPUs (AMD EPYC, Intel Xeon).", "r²SCAN relaxation, 128 runs (154 atoms): 101 to 874 s each on 16 vCPUs (AMD EPYC, Intel Xeon).", "HSE06 single point, 4 runs (154 atoms): 328 to 434 s each on 16 vCPUs (AMD EPYC)."]}